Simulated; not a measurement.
{"formula": "FeV2O4", "space_group": "Fd-3m", "property": "relaxed structure and ground state", "method": {"name": "r²SCAN+rVV10", "program": "dft", "in_general": "The crystal is relaxed with density functional theory in a plane-wave PAW code, using r²SCAN+rVV10, with spin. That is r²SCAN, a meta-GGA functional, with the nonlocal rVV10 term for dispersion forces. DFT starts from a learned potential's guess (PET-MAD or PET-OMat) where that lies near the starting structure, and from the starting structure too where the guess goes far. A few collinear magnetic orders are tried wherever a moment survives, and the relaxation keeps the starting symmetry unless such an order lowers it. All this is at 0 K, for perfectly ordered crystals, without zero-point energy, spin–orbit coupling or a Hubbard U."}, "caution": "Some of these results are doubtful; see the notes after them.", "structure": {"origin_choice": 2, "cell": {"a": 8.354}, "sites": [["Fe", "8a", 0.125, 0.125, 0.125], ["V", "16d", 0.5, 0.5, 0.5], ["O", "32e", 0.2565, 0.2565, 0.2565]], "relaxed_in": "r²SCAN+rVV10", "starting_structure": "a measured one from the Crystallography Open Database", "before_relaxation": {"space_group": "Fd-3m", "origin_choice": 2, "cell": {"a": 8.453}, "sites": [["Fe", "8a", 0.125, 0.125, 0.125], ["V", "16d", 0.5, 0.5, 0.5], ["O", "32e", 0.261, 0.261, 0.261]]}}, "values": {"volume_Å3_per_atom": 10.41, "density_g_per_cm3": 5.05, "formation_energy_eV_per_atom": -2.348, "cohesive_energy_eV_per_atom": 6.09, "band_gap_eV": 0.36, "least_direct_gap_eV": 0.47, "magnetic_order": "antiferromagnetic", "net_spin_moment_μB_per_formula_unit": 0.0, "largest_atomic_spin_moment_μB": 3.5}, "measured": ["Measured at an unlisted temperature: a = 8.453 Å (Reuter et al., Zeitschrift für anorganische und allgemeine Chemie, 1969; COD 9012329). The relaxed volume is 3.5% smaller. In the measured cell, the relaxed fractional coordinates put every atom within 0.07 Å of its measured place."], "notes_on_the_results": {"notes": ["Relaxed FeV₂O₄: space group Fd-3m, 14 atoms in the primitive cell, 10.41 Å³ per atom, 5.05 g/cm³", "Neighbours: Fe has 4 O at 1.90 Å [FeO₄ tetrahedron]. V has 6 O at 2.04 Å [VO₆ octahedron, angles 87 to 93°]. O has 1 Fe at 1.90 Å and 3 V at 2.04 Å. The shortest V–V distance is 2.95 Å, Fe–V 3.46 Å and Fe–Fe 3.62 Å.", "Formation energy: −2.348 eV per atom, from ferromagnetic bcc Fe (space group Im-3m), bcc V (space group Im-3m) and O₂ molecules.", "Magnetism: undecided, since the states that were compared may fill their orbitals differently. The results here are for the one that ends lowest, which is antiferromagnetic, with no net moment. Spins are opposed in 2/3 of the V–V pairs at 2.95 Å and in half of the Fe–V pairs at 3.46 Å. The spins form (100) layers 1.0 Å apart, two up and two down. The moments within atomic spheres, whose radii are about 0.4 of each atom's shortest bond and so grow with it, are Fe ±3.50, V ±1.62, O ±0.11 μB.", "This is the lowest state found from 20 collinear starts. On the structure to which parallel spins first relaxed, rougher runs with fewer k-points give the states these energies in meV per Fe or V atom, by the share of pairs that are opposed: Fe opposed to V (none of V–V at 2.97 Å, all of Fe–V at 3.48 Å and none of Fe–Fe at 3.63 Å), −198; this order (2/3 of V–V at 2.97 Å, half of Fe–V at 3.48 Å and all of Fe–Fe at 3.63 Å), −168; half of V–V at 2.97 Å, 3/4 of Fe–V at 3.48 Å and none of Fe–Fe at 3.63 Å, −168; parallel, 0. With each relaxed and with the full k-points, this state lies 171 meV per Fe or V atom below parallel spins. The order that is lowest in the list ends 5.1 meV per Fe or V atom above this one. The list leaves out further states, from −155 up.", "The starting symmetry leaves electrons in a partly filled degenerate level, which this order's lower symmetry splits. Parallel spins weren't found with it split alike, so the difference between the two isn't a coupling of spins alone, and isn't counted as one.", "This order strains the crystal by up to 1.0% and shifts atoms by up to 0.08 Å, which is averaged out in the structure above. Before that averaging, V has 6 O at 2.00 to 2.08 Å.", "Band gap (r²SCAN+rVV10): 0.36 eV, indirect, from X to a point near k = (0.48, 0.48, 0.04). The least direct gap is 0.47 eV, at Γ. Here k is in the reciprocal axes of the conventional cell."]}, "run_times": {"this_calculation": ["r²SCAN+rVV10 single point, 11 runs (14 atoms, spin-polarised): from 11 s to 70 s (both of those: 5×5×5 k-mesh, light settings) on 4 vCPUs, summing to 6.5 min.", "r²SCAN+rVV10 single point, 2 runs (spin-polarised): 12 s (14 atoms, 9×9×9 k-mesh) and 52 s (28 atoms, 64 k-points, light settings) on 16 vCPUs.", "r²SCAN+rVV10 relaxation, 2 runs (14 atoms, spin-polarised, 6 steps): 28 s (6×6×6 k-mesh) and 80 s (7×7×7 k-mesh) on 16 vCPUs (AMD EPYC).", "r²SCAN+rVV10 single point, 7 runs (14 atoms, 5×5×5 k-mesh, light settings): from 6 s to 34 s (spin-polarised) on 4 vCPUs, summing to 94 s.", "r²SCAN+rVV10 single point, 11 runs (spin-polarised): from 6 s (14 atoms, 5×5×5 k-mesh, light settings) to 15 s (28 atoms, 64 k-points, light settings) on 16 vCPUs, summing to 1.9 min.", "r²SCAN+rVV10 relaxation, 4 runs (14 atoms, spin-polarised): from 11 s (7×7×7 k-mesh, 5 steps) to 37 s (7×7×7 k-mesh, 8 steps) on 16 vCPUs, summing to 1.8 min.", "r²SCAN+rVV10 single point with band energies, 3 runs (14 atoms, 7×7×7 k-mesh, spin-polarised): from 11 s (bands at 22 k-points) to 22 s (bands at 157 k-points) on 16 vCPUs (AMD EPYC), summing to 53 s.", "Together these used 2.5 vCPU-hours."]}}